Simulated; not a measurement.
{"material": "amorphous B₀.₇Sc₀.₃O₁.₅ on 4H-SiC", "family": "amorphous insulators on GaN and silicon carbide", "design": {"channel": "4H-SiC", "host": "B", "guest": "Sc", "share": 0.3, "nitrogen": 0}, "what": "one periodic stack of amorphous B₀.₇Sc₀.₃O₁.₅ and 4H-SiC(0001), with two interfaces", "formula": "Sc14B32C120H24O81Si120", "method": "Quenched from the melt with the learned potential PET-MAD, and partly relaxed in r²SCAN with the channel's inner planes held. The barriers use this stack's line-up, HSE06 edges for the channel, and dielectric-dependent PBE0 edges for the vibrating glass. The channel is two mirrored halves, whose backs are capped with hydrogen and face each other across a gap.", "check_against_measurements": {"summary": "Barriers for holes were compared with 18 photoemission values from three groups, mostly of simple oxides on GaN. A change of insulator within one group's values was 0.63 eV off, against 1.03 eV for predicting no change, but among the metal oxides alone it was hardly better than predicting no change. Barriers for electrons failed the same check (1.6 eV off, no better than no change), and oxynitrides, the interface's own dipole and the other properties are unchecked.", "properties": {"barrier for holes": {"bar": "missed, with an error in a change of 0.63 eV, where 0.5 was allowed and predicting no change gives 1.03", "least_change_taken_as_resolved": "0.65 eV"}}, "failed": {"barrier for electrons": "an error in a change of 1.63 eV, against a bar of 0.50 and 1.60 for predicting no change"}}, "known_limit": "Against 12 measured cases on GaN and SiC, ten of this method's conduction edges were within about 0.8 eV, as often high as low. MgO's was about 3 eV too low, and that of an oxide of Al and Ti 1.5 eV too high. So a change in the barrier for electrons between insulators was no better than predicting none.", "caveats": ["By our own rule, a cell is partly crystallised if its cations' strongest Bragg peak is over half a perfect crystal's. Glassy ones have 0.15 to 0.4 of it, and some lie between.", "The hybrid's gaps of these glasses can miss those of real films by about 2 eV either way. Silica's is 9.9 eV against a measured 8.9 (Afanas'ev and Stesmans, 2000), and MgO's barriers on GaN are 2.3 eV for holes and 0.1 for electrons, against a measured 1.2 and 2.8 (Supardan and colleagues, 2019)."], "quench_ps": 14.1, "partly_crystallised": false, "strongest_bragg_peak_of_the_cations": 0.177, "barriers_ev": {"electrons": 2.031, "holes": 3.063}, "r2scan_gap_at_one_k_point_ev": 2.964, "largest_force_left_ev_angstrom": 0.087, "structure_from_learned_potential": {"lattice_angstrom": [[9.228, 5.328, 0.0], [-9.228, 5.328, 0.0], [0.0, 0.0, 49.604]], "sites_fractional": [["Si", 0.9983, 0.5025, 0.5539], ["Si", 0.167, 0.8371, 0.5522], ["Si", 0.9987, 0.0049, 0.5526], ["Si", 0.1641, 0.3367, 0.5524], ["Si", 0.3383, 0.6718, 0.5512], ["Si", 0.3321, 0.1686, 0.5529], ["Si", 0.4956, 0.4974, 0.5526], ["Si", 0.6628, 0.8341, 0.5511], ["Si", 0.5011, 0.0066, 0.5525], ["Si", 0.6656, 0.336, 0.5519], ["Si", 0.8305, 0.6672, 0.5518], ["Si", 0.8296, 0.1674, 0.5517], ["C", 0.1677, 0.6686, 0.5409], ["C", 0.3328, 0.0022, 0.5396], ["C", 0.1653, 0.1699, 0.5401], ["C", 0.3319, 0.5015, 0.5396], ["C", 0.5001, 0.8388, 0.539], ["C", 0.4981, 0.3343, 0.5397], ["C", 0.663, 0.666, 0.5397], ["C", 0.831, 0.0003, 0.5398], ["C", 0.6662, 0.1697, 0.539], ["C", 0.8337, 0.5029, 0.5398], ["C", 0.9986, 0.8361, 0.5402], ["C", 0.9975, 0.3354, 0.5401], ["Si", 0.1667, 0.6668, 0.5021], ["Si", 0.3334, 0.0005, 0.5018], ["Si", 0.1665, 0.1671, 0.5019], ["Si", 0.333, 0.4999, 0.5016], ["Si", 0.4999, 0.8346, 0.5013], ["Si", 0.4995, 0.3333, 0.5018], ["Si", 0.6659, 0.6661, 0.5016], ["Si", 0.833, 1.0, 0.5016], ["Si", 0.6664, 0.1671, 0.5015], ["Si", 0.8336, 0.5003, 0.5018], ["Si", 0.9999, 0.8341, 0.5019], ["Si", 0.9994, 0.3339, 0.5019], ["C", 0.1667, 0.5, 0.4891], ["C", 0.3333, 0.8333, 0.4891], ["C", 0.1667, 1.0, 0.4891], ["C", 0.3333, 0.3333, 0.4891], ["C", 0.5, 0.6667, 0.4891], ["C", 0.5, 0.1667, 0.4891], ["C", 0.6667, 0.5, 0.4891], ["C", 0.8333, 0.8333, 0.4891], ["C", 0.6667, 1.0, 0.4891], ["C", 0.8333, 0.3333, 0.4891], ["C", 0.0, 0.6667, 0.4891], ["C", 0.0, 0.1667, 0.4891], ["Si", 0.1667, 0.5, 0.4509], ["Si", 0.3333, 0.8333, 0.4509], ["Si", 0.1667, 1.0, 0.4509], ["Si", 0.3333, 0.3333, 0.4509], ["Si", 0.5, 0.6667, 0.4509], ["Si", 0.5, 0.1667, 0.4509], ["Si", 0.6667, 0.5, 0.4509], ["Si", 0.8333, 0.8333, 0.4509], ["Si", 0.6667, 1.0, 0.4509], ["Si", 0.8333, 0.3333, 0.4509], ["Si", 0.0, 0.6667, 0.4509], ["Si", 0.0, 0.1667, 0.4509], ["C", 0.1667, 0.6667, 0.4382], ["C", 0.3333, 0.0, 0.4382], ["C", 0.1667, 0.1667, 0.4382], ["C", 0.3333, 0.5, 0.4382], ["C", 0.5, 0.8333, 0.4382], ["C", 0.5, 0.3333, 0.4382], ["C", 0.6667, 0.6667, 0.4382], ["C", 0.8333, 0.0, 0.4382], ["C", 0.6667, 0.1667, 0.4382], ["C", 0.8333, 0.5, 0.4382], ["C", 0.0, 0.8333, 0.4382], ["C", 0.0, 0.3333, 0.4382], ["Si", 0.1667, 0.6667, 0.4002], ["Si", 0.3333, 0.0, 0.4002], ["Si", 0.1667, 0.1667, 0.4002], ["Si", 0.3333, 0.5, 0.4002], ["Si", 0.5, 0.8333, 0.4002], ["Si", 0.5, 0.3333, 0.4002], ["Si", 0.6667, 0.6667, 0.4002], ["Si", 0.8333, 0.0, 0.4002], ["Si", 0.6667, 0.1667, 0.4002], ["Si", 0.8333, 0.5, 0.4002], ["Si", 0.0, 0.8333, 0.4002], ["Si", 0.0, 0.3333, 0.4002], ["C", 1.0, 0.5, 0.3876], ["C", 0.1667, 0.8333, 0.3876], ["C", 0.0, 0.0, 0.3876], ["C", 0.1667, 0.3333, 0.3876], ["C", 0.3333, 0.6667, 0.3876], ["C", 0.3333, 0.1667, 0.3876], ["C", 0.5, 0.5, 0.3876], ["C", 0.6667, 0.8333, 0.3876], ["C", 0.5, 1.0, 0.3876], ["C", 0.6667, 0.3333, 0.3876], ["C", 0.8333, 0.6667, 0.3876], ["C", 0.8333, 0.1667, 0.3876], ["Si", 1.0, 0.5, 0.3494], ["Si", 0.1667, 0.8333, 0.3494], ["Si", 0.0, 0.0, 0.3494], ["Si", 0.1667, 0.3333, 0.3494], ["Si", 0.3333, 0.6667, 0.3494], ["Si", 0.3333, 0.1667, 0.3494], ["Si", 0.5, 0.5, 0.3494], ["Si", 0.6667, 0.8333, 0.3494], ["Si", 0.5, 1.0, 0.3494], ["Si", 0.6667, 0.3333, 0.3494], ["Si", 0.8333, 0.6667, 0.3494], ["Si", 0.8333, 0.1667, 0.3494], ["C", 0.1667, 0.6667, 0.3367], ["C", 0.3333, 0.0, 0.3367], ["C", 0.1667, 0.1667, 0.3367], ["C", 0.3333, 0.5, 0.3367], ["C", 0.5, 0.8333, 0.3367], ["C", 0.5, 0.3333, 0.3367], ["C", 0.6667, 0.6667, 0.3367], ["C", 0.8333, 0.0, 0.3367], ["C", 0.6667, 0.1667, 0.3367], ["C", 0.8333, 0.5, 0.3367], ["C", 0.0, 0.8333, 0.3367], ["C", 0.0, 0.3333, 0.3367], ["H", 0.1667, 0.6667, 0.3151], ["H", 0.3333, 0.0, 0.3151], ["H", 0.1667, 0.1667, 0.3151], ["H", 0.3333, 0.5, 0.3151], ["H", 0.5, 0.8333, 0.3151], ["H", 0.5, 0.3333, 0.3151], ["H", 0.6667, 0.6667, 0.3151], ["H", 0.8333, 0.0, 0.3151], ["H", 0.6667, 0.1667, 0.3151], ["H", 0.8333, 0.5, 0.3151], ["H", 0.0, 0.8333, 0.3151], ["H", 0.0, 0.3333, 0.3151], ["Si", 0.0009, 0.4962, 0.9996], ["Si", 0.1671, 0.8343, 0.9996], ["Si", 0.0023, 0.0004, 0.0001], ["Si", 0.163, 0.3348, 0.9998], ["Si", 0.3383, 0.6684, 0.9993], ["Si", 0.3314, 0.1653, 0.0001], ["Si", 0.5006, 0.5, 0.0001], ["Si", 0.6667, 0.8359, 0.0003], ["Si", 0.5027, 0.0, 0.0003], ["Si", 0.6668, 0.3359, 0.0], ["Si", 0.8315, 0.6645, 0.0], ["Si", 0.8321, 0.1655, 0.0004], ["C", 0.1679, 0.6671, 0.0113], ["C", 0.335, 0.9997, 0.0124], ["C", 0.1666, 0.1687, 0.0126], ["C", 0.3336, 0.4991, 0.0121], ["C", 0.5011, 0.8344, 0.0135], ["C", 0.4982, 0.3319, 0.0125], ["C", 0.6664, 0.6684, 0.0125], ["C", 0.8359, 0.0003, 0.0127], ["C", 0.667, 0.1693, 0.0126], ["C", 0.8355, 0.5002, 0.0126], ["C", 0.9987, 0.8314, 0.0124], ["C", 0.9973, 0.3308, 0.0133], ["Si", 0.1669, 0.6672, 0.0501], ["Si", 0.334, 0.9998, 0.0507], ["Si", 0.1666, 0.1675, 0.0507], ["Si", 0.3337, 0.4998, 0.0505], ["Si", 0.5, 0.8333, 0.051], ["Si", 0.4992, 0.3326, 0.0507], ["Si", 0.6665, 0.6674, 0.0507], ["Si", 0.8342, 0.0001, 0.0508], ["Si", 0.6667, 0.1676, 0.0508], ["Si", 0.8341, 0.5, 0.0507], ["Si", 0.9993, 0.8325, 0.0506], ["Si", 0.9991, 0.3325, 0.051], ["C", 0.1667, 0.5, 0.0633], ["C", 0.3333, 0.8333, 0.0633], ["C", 0.1667, 1.0, 0.0633], ["C", 0.3333, 0.3333, 0.0633], ["C", 0.5, 0.6667, 0.0633], ["C", 0.5, 0.1667, 0.0633], ["C", 0.6667, 0.5, 0.0633], ["C", 0.8333, 0.8333, 0.0633], ["C", 0.6667, 1.0, 0.0633], ["C", 0.8333, 0.3333, 0.0633], ["C", 0.0, 0.6667, 0.0633], ["C", 0.0, 0.1667, 0.0633], ["Si", 0.1667, 0.5, 0.1015], ["Si", 0.3333, 0.8333, 0.1015], ["Si", 0.1667, 1.0, 0.1015], ["Si", 0.3333, 0.3333, 0.1015], ["Si", 0.5, 0.6667, 0.1015], ["Si", 0.5, 0.1667, 0.1015], ["Si", 0.6667, 0.5, 0.1015], ["Si", 0.8333, 0.8333, 0.1015], ["Si", 0.6667, 1.0, 0.1015], ["Si", 0.8333, 0.3333, 0.1015], ["Si", 0.0, 0.6667, 0.1015], ["Si", 0.0, 0.1667, 0.1015], ["C", 0.1667, 0.6667, 0.1142], ["C", 0.3333, 0.0, 0.1142], ["C", 0.1667, 0.1667, 0.1142], ["C", 0.3333, 0.5, 0.1142], ["C", 0.5, 0.8333, 0.1142], ["C", 0.5, 0.3333, 0.1142], ["C", 0.6667, 0.6667, 0.1142], ["C", 0.8333, 0.0, 0.1142], ["C", 0.6667, 0.1667, 0.1142], ["C", 0.8333, 0.5, 0.1142], ["C", 0.0, 0.8333, 0.1142], ["C", 0.0, 0.3333, 0.1142], ["Si", 0.1667, 0.6667, 0.1523], ["Si", 0.3333, 0.0, 0.1523], ["Si", 0.1667, 0.1667, 0.1523], ["Si", 0.3333, 0.5, 0.1523], ["Si", 0.5, 0.8333, 0.1523], ["Si", 0.5, 0.3333, 0.1523], ["Si", 0.6667, 0.6667, 0.1523], ["Si", 0.8333, 0.0, 0.1523], ["Si", 0.6667, 0.1667, 0.1523], ["Si", 0.8333, 0.5, 0.1523], ["Si", 0.0, 0.8333, 0.1523], ["Si", 0.0, 0.3333, 0.1523], ["C", 1.0, 0.5, 0.1649], ["C", 0.1667, 0.8333, 0.1649], ["C", 0.0, 0.0, 0.1649], ["C", 0.1667, 0.3333, 0.1649], ["C", 0.3333, 0.6667, 0.1649], ["C", 0.3333, 0.1667, 0.1649], ["C", 0.5, 0.5, 0.1649], ["C", 0.6667, 0.8333, 0.1649], ["C", 0.5, 1.0, 0.1649], ["C", 0.6667, 0.3333, 0.1649], ["C", 0.8333, 0.6667, 0.1649], ["C", 0.8333, 0.1667, 0.1649], ["Si", 1.0, 0.5, 0.203], ["Si", 0.1667, 0.8333, 0.203], ["Si", 0.0, 0.0, 0.203], ["Si", 0.1667, 0.3333, 0.203], ["Si", 0.3333, 0.6667, 0.203], ["Si", 0.3333, 0.1667, 0.203], ["Si", 0.5, 0.5, 0.203], ["Si", 0.6667, 0.8333, 0.203], ["Si", 0.5, 1.0, 0.203], ["Si", 0.6667, 0.3333, 0.203], ["Si", 0.8333, 0.6667, 0.203], ["Si", 0.8333, 0.1667, 0.203], ["C", 0.1667, 0.6667, 0.2157], ["C", 0.3333, 0.0, 0.2157], ["C", 0.1667, 0.1667, 0.2157], ["C", 0.3333, 0.5, 0.2157], ["C", 0.5, 0.8333, 0.2157], ["C", 0.5, 0.3333, 0.2157], ["C", 0.6667, 0.6667, 0.2157], ["C", 0.8333, 0.0, 0.2157], ["C", 0.6667, 0.1667, 0.2157], ["C", 0.8333, 0.5, 0.2157], ["C", 0.0, 0.8333, 0.2157], ["C", 0.0, 0.3333, 0.2157], ["H", 0.1667, 0.6667, 0.2373], ["H", 0.3333, 0.0, 0.2373], ["H", 0.1667, 0.1667, 0.2373], ["H", 0.3333, 0.5, 0.2373], ["H", 0.5, 0.8333, 0.2373], ["H", 0.5, 0.3333, 0.2373], ["H", 0.6667, 0.6667, 0.2373], ["H", 0.8333, 0.0, 0.2373], ["H", 0.6667, 0.1667, 0.2373], ["H", 0.8333, 0.5, 0.2373], ["H", 0.0, 0.8333, 0.2373], ["H", 0.0, 0.3333, 0.2373], ["O", 0.297, 0.1308, 0.9672], ["B", 0.6693, 0.0023, 0.9651], ["Sc", 0.3334, 0.0151, 0.6079], ["Sc", 0.6916, 0.2109, 0.609], ["B", 0.3442, 0.5298, 0.8488], ["O", 0.4247, 0.5775, 0.8267], ["O", 0.7344, 0.4962, 0.6804], ["O", 0.0781, 0.8848, 0.6771], ["O", 0.5316, 0.2438, 0.7625], ["O", 0.2173, 0.6069, 0.6313], ["O", 0.2957, 0.5098, 0.7564], ["O", 0.6775, 0.7726, 0.7193], ["O", 0.5063, 0.6754, 0.6215], ["B", 0.5486, 0.1381, 0.751], ["B", 0.5903, 0.6683, 0.7383], ["O", 0.1582, 0.9749, 0.6329], ["B", 0.6983, 0.4733, 0.6529], ["O", 0.3523, 0.9587, 0.8863], ["B", 0.3924, 0.8821, 0.8989], ["Sc", 0.1718, 0.6791, 0.7132], ["O", 0.2637, 0.5901, 0.8587], ["B", 0.1671, 0.0009, 0.9648], ["O", 0.488, 0.4954, 0.5858], ["O", 0.011, 0.4782, 0.9671], ["O", 0.0617, 0.2668, 0.6804], ["O", 0.8094, 0.7859, 0.6325], ["O", 0.058, 0.4892, 0.8291], ["B", 0.1907, 0.1345, 0.8894], ["O", 0.2954, 0.5652, 0.7109], ["O", 0.2808, 0.1455, 0.7589], ["B", 0.0964, 0.8602, 0.651], ["B", 0.0815, 0.4913, 0.8026], ["B", 0.3012, 0.7238, 0.6475], ["O", 0.7949, 0.6298, 0.9673], ["O", 0.6396, 0.818, 0.5844], ["Sc", 0.4396, 0.543, 0.7889], ["O", 0.5071, 0.0194, 0.5854], ["O", 0.5077, 0.1191, 0.634], ["O", 0.1655, 0.0851, 0.7071], ["B", 0.3382, 0.8775, 0.7629], ["B", 0.5091, 0.734, 0.5971], ["O", 0.0371, 0.0001, 0.9672], ["B", 0.6502, 0.7724, 0.6924], ["O", 0.0347, 0.0889, 0.7554], ["O", 0.9745, 0.3852, 0.7859], ["O", 0.6637, 0.3704, 0.9673], ["B", 0.143, 0.5893, 0.849], ["Sc", 0.8295, 0.165, 0.6689], ["B", 0.1385, 0.0777, 0.7685], ["O", 0.7615, 0.8603, 0.6757], ["O", 0.8236, 0.1602, 0.5847], ["O", 0.4645, 0.9926, 0.7544], ["O", 0.1469, 0.3491, 0.9672], ["Sc", 0.0221, 0.166, 0.7214], ["O", 0.1465, 0.4802, 0.9288], ["O", 0.5397, 0.0026, 0.9675], ["O", 0.1637, 0.8461, 0.5853], ["Sc", 0.3055, 0.4849, 0.6137], ["Sc", 0.657, 0.5979, 0.613], ["O", 0.4873, 0.5291, 0.7268], ["O", 0.4349, 0.8081, 0.9113], ["B", 0.2035, 0.947, 0.7995], ["O", 0.8262, 0.6718, 0.5851], ["O", 0.3072, 0.6972, 0.6747], ["O", 0.1078, 0.0117, 0.88], ["O", 0.0851, 0.5319, 0.7478], ["Sc", 0.3543, 0.611, 0.9298], ["O", 0.1604, 0.343, 0.5856], ["B", 0.2267, 0.5993, 0.7626], ["Sc", 0.5164, 0.463, 0.6872], ["B", 0.9867, 0.3998, 0.7589], ["B", 0.8532, 0.4682, 0.6884], ["O", 0.8899, 0.2887, 0.6306], ["O", 0.6672, 0.1855, 0.7344], ["O", 0.6681, 0.3372, 0.5844], ["O", 0.8814, 0.0314, 0.6416], ["O", 0.0362, 0.726, 0.639], ["O", 0.5972, 0.6863, 0.7645], ["B", 0.2869, 0.2241, 0.7114], ["Sc", 0.9904, 0.8417, 0.6063], ["O", 0.7768, 0.4723, 0.632], ["Sc", 0.9895, 0.5198, 0.6254], ["O", 0.4269, 0.5086, 0.9075], ["O", 0.1645, 0.3078, 0.6362], ["O", 0.5697, 0.4701, 0.6471], ["O", 0.3724, 0.6794, 0.5846], ["B", 0.3306, 0.4821, 0.7299], ["O", 0.9923, 0.0108, 0.586], ["O", 0.248, 0.3219, 0.7228], ["O", 0.3059, 0.7448, 0.7511], ["O", 0.5179, 0.6686, 0.6816], ["O", 0.3529, 0.6678, 0.9674], ["O", 0.5351, 0.5017, 0.9672], ["O", 0.8229, 0.3345, 0.6826], ["O", 0.621, 0.0126, 0.6582], ["B", 0.1723, 0.3401, 0.6633], ["O", 0.9216, 0.2836, 0.7412], ["O", 0.7992, 0.1322, 0.9675], ["O", 0.3301, 0.1628, 0.5854], ["O", 0.245, 0.8774, 0.7811], ["O", 0.8106, 0.1027, 0.7101], ["O", 0.999, 0.509, 0.5865], ["O", 0.1033, 0.6818, 0.859], ["B", 0.3562, 0.5991, 0.6844], ["O", 0.6696, 0.8726, 0.9675], ["B", 0.1572, 0.9501, 0.6999], ["B", 0.3523, 0.4045, 0.8902], ["B", 0.6649, 0.5004, 0.9647], ["Sc", 0.1821, 0.8862, 0.8603], ["O", 0.9766, 0.5772, 0.698], ["B", 0.0988, 0.4349, 0.9537], ["Sc", 0.9852, 0.179, 0.6112], ["O", 0.1679, 0.8712, 0.9669], ["O", 0.2777, 0.2553, 0.9002], ["O", 0.4133, 0.2652, 0.6995], ["O", 0.2129, 0.8853, 0.7144], ["O", 0.2108, 0.5927, 0.7912], ["O", 0.3128, 0.4619, 0.6691], ["B", 0.5059, 0.0007, 0.6462], ["B", 0.4101, 0.2493, 0.7702], ["O", 0.1108, 0.9943, 0.7912], ["B", 0.8125, 0.8896, 0.6494], ["B", 0.7888, 0.186, 0.7284], ["O", 0.3734, 0.8675, 0.6389], ["O", 0.3339, 0.4129, 0.8634], ["O", 0.2437, 0.9588, 0.8254], ["O", 0.4214, 0.3553, 0.7861]]}, "structure_after_r2scan": {"lattice_angstrom": [[9.228, 5.328, 0.0], [-9.228, 5.328, 0.0], [0.0, 0.0, 49.604]], "sites_fractional": [["Si", 0.9993, 0.4989, 0.5536], ["Si", 0.1684, 0.8344, 0.5524], ["Si", 0.9996, 0.0003, 0.5527], ["Si", 0.1641, 0.3331, 0.552], ["Si", 0.3399, 0.6685, 0.5516], ["Si", 0.333, 0.1657, 0.5531], ["Si", 0.497, 0.4936, 0.5521], ["Si", 0.6639, 0.8315, 0.5514], ["Si", 0.5023, 0.0036, 0.5523], ["Si", 0.6663, 0.3333, 0.5522], ["Si", 0.832, 0.6642, 0.5519], ["Si", 0.8312, 0.1648, 0.5518], ["C", 0.1691, 0.6662, 0.5412], ["C", 0.3336, 0.9998, 0.5396], ["C", 0.166, 0.1666, 0.5402], ["C", 0.3327, 0.4986, 0.5397], ["C", 0.501, 0.8359, 0.5392], ["C", 0.4991, 0.3309, 0.5396], ["C", 0.6645, 0.664, 0.5399], ["C", 0.8322, 0.9977, 0.54], ["C", 0.6676, 0.1677, 0.5393], ["C", 0.8342, 0.4999, 0.5399], ["C", 0.9997, 0.8329, 0.5402], ["C", 0.9983, 0.3327, 0.5398], ["Si", 0.1672, 0.6664, 0.5022], ["Si", 0.3335, 0.0001, 0.5018], ["Si", 0.1666, 0.1665, 0.502], ["Si", 0.333, 0.4994, 0.5016], ["Si", 0.5, 0.8341, 0.5014], ["Si", 0.4997, 0.3326, 0.5017], ["Si", 0.6661, 0.6658, 0.5017], ["Si", 0.8331, 0.9994, 0.5017], ["Si", 0.6667, 0.1669, 0.5016], ["Si", 0.8335, 0.4997, 0.5019], ["Si", 0.0, 0.8335, 0.5019], ["Si", 0.9994, 0.3333, 0.5018], ["C", 0.1667, 0.5, 0.4891], ["C", 0.3333, 0.8333, 0.4891], ["C", 0.1667, 1.0, 0.4891], ["C", 0.3333, 0.3333, 0.4891], ["C", 0.5, 0.6667, 0.4891], ["C", 0.5, 0.1667, 0.4891], ["C", 0.6667, 0.5, 0.4891], ["C", 0.8333, 0.8333, 0.4891], ["C", 0.6667, 1.0, 0.4891], ["C", 0.8333, 0.3333, 0.4891], ["C", 0.0, 0.6667, 0.4891], ["C", 0.0, 0.1667, 0.4891], ["Si", 0.1667, 0.5, 0.4509], ["Si", 0.3333, 0.8333, 0.4509], ["Si", 0.1667, 1.0, 0.4509], ["Si", 0.3333, 0.3333, 0.4509], ["Si", 0.5, 0.6667, 0.4509], ["Si", 0.5, 0.1667, 0.4509], ["Si", 0.6667, 0.5, 0.4509], ["Si", 0.8333, 0.8333, 0.4509], ["Si", 0.6667, 1.0, 0.4509], ["Si", 0.8333, 0.3333, 0.4509], ["Si", 0.0, 0.6667, 0.4509], ["Si", 0.0, 0.1667, 0.4509], ["C", 0.1667, 0.6667, 0.4382], ["C", 0.3333, 0.0, 0.4382], ["C", 0.1667, 0.1667, 0.4382], ["C", 0.3333, 0.5, 0.4382], ["C", 0.5, 0.8333, 0.4382], ["C", 0.5, 0.3333, 0.4382], ["C", 0.6667, 0.6667, 0.4382], ["C", 0.8333, 0.0, 0.4382], ["C", 0.6667, 0.1667, 0.4382], ["C", 0.8333, 0.5, 0.4382], ["C", 0.0, 0.8333, 0.4382], ["C", 0.0, 0.3333, 0.4382], ["Si", 0.1667, 0.6667, 0.4002], ["Si", 0.3333, 0.0, 0.4002], ["Si", 0.1667, 0.1667, 0.4002], ["Si", 0.3333, 0.5, 0.4002], ["Si", 0.5, 0.8333, 0.4002], ["Si", 0.5, 0.3333, 0.4002], ["Si", 0.6667, 0.6667, 0.4002], ["Si", 0.8333, 0.0, 0.4002], ["Si", 0.6667, 0.1667, 0.4002], ["Si", 0.8333, 0.5, 0.4002], ["Si", 0.0, 0.8333, 0.4002], ["Si", 0.0, 0.3333, 0.4002], ["C", 1.0, 0.5, 0.3876], ["C", 0.1667, 0.8333, 0.3876], ["C", 0.0, 0.0, 0.3876], ["C", 0.1667, 0.3333, 0.3876], ["C", 0.3333, 0.6667, 0.3876], ["C", 0.3333, 0.1667, 0.3876], ["C", 0.5, 0.5, 0.3876], ["C", 0.6667, 0.8333, 0.3876], ["C", 0.5, 1.0, 0.3876], ["C", 0.6667, 0.3333, 0.3876], ["C", 0.8333, 0.6667, 0.3876], ["C", 0.8333, 0.1667, 0.3876], ["Si", 1.0, 0.5, 0.3494], ["Si", 0.1667, 0.8333, 0.3494], ["Si", 0.0, 0.0, 0.3494], ["Si", 0.1667, 0.3333, 0.3494], ["Si", 0.3333, 0.6667, 0.3494], ["Si", 0.3333, 0.1667, 0.3494], ["Si", 0.5, 0.5, 0.3494], ["Si", 0.6667, 0.8333, 0.3494], ["Si", 0.5, 1.0, 0.3494], ["Si", 0.6667, 0.3333, 0.3494], ["Si", 0.8333, 0.6667, 0.3494], ["Si", 0.8333, 0.1667, 0.3494], ["C", 0.1667, 0.6667, 0.3367], ["C", 0.3333, 0.0, 0.3367], ["C", 0.1667, 0.1667, 0.3367], ["C", 0.3333, 0.5, 0.3367], ["C", 0.5, 0.8333, 0.3367], ["C", 0.5, 0.3333, 0.3367], ["C", 0.6667, 0.6667, 0.3367], ["C", 0.8333, 0.0, 0.3367], ["C", 0.6667, 0.1667, 0.3367], ["C", 0.8333, 0.5, 0.3367], ["C", 0.0, 0.8333, 0.3367], ["C", 0.0, 0.3333, 0.3367], ["H", 0.1667, 0.6667, 0.3151], ["H", 0.3333, 0.0, 0.3151], ["H", 0.1667, 0.1667, 0.3151], ["H", 0.3333, 0.5, 0.3151], ["H", 0.5, 0.8333, 0.3151], ["H", 0.5, 0.3333, 0.3151], ["H", 0.6667, 0.6667, 0.3151], ["H", 0.8333, 0.0, 0.3151], ["H", 0.6667, 0.1667, 0.3151], ["H", 0.8333, 0.5, 0.3151], ["H", 0.0, 0.8333, 0.3151], ["H", 0.0, 0.3333, 0.3151], ["Si", 0.002, 0.4966, 0.9992], ["Si", 0.1668, 0.8342, 0.9996], ["Si", 0.0016, 0.0007, 0.0002], ["Si", 0.1645, 0.3354, 0.0003], ["Si", 0.339, 0.6686, 0.9995], ["Si", 0.3311, 0.1653, 0.0003], ["Si", 0.4991, 0.5007, 0.0007], ["Si", 0.6665, 0.8359, 0.0005], ["Si", 0.5021, 0.9996, 0.0003], ["Si", 0.666, 0.3359, 0.9999], ["Si", 0.8307, 0.6645, 1.0], ["Si", 0.8319, 0.1655, 0.0004], ["C", 0.1679, 0.6673, 0.0111], ["C", 0.3351, 0.9998, 0.0125], ["C", 0.1666, 0.1691, 0.0128], ["C", 0.3334, 0.4993, 0.0128], ["C", 0.5009, 0.8345, 0.0137], ["C", 0.4977, 0.3323, 0.0126], ["C", 0.666, 0.6685, 0.0127], ["C", 0.8358, 0.0005, 0.0128], ["C", 0.6666, 0.1699, 0.0125], ["C", 0.8361, 0.5002, 0.0122], ["C", 0.9978, 0.831, 0.0124], ["C", 0.9973, 0.3307, 0.013], ["Si", 0.1669, 0.6672, 0.0501], ["Si", 0.3342, 0.9997, 0.0506], ["Si", 0.1666, 0.1676, 0.0507], ["Si", 0.3338, 0.4997, 0.0507], ["Si", 0.4998, 0.8332, 0.051], ["Si", 0.4988, 0.3324, 0.0507], ["Si", 0.6664, 0.6676, 0.0508], ["Si", 0.8343, 0.0001, 0.0508], ["Si", 0.6667, 0.1678, 0.0507], ["Si", 0.8344, 0.4999, 0.0505], ["Si", 0.9989, 0.8321, 0.0506], ["Si", 0.9988, 0.3322, 0.0508], ["C", 0.1667, 0.5, 0.0633], ["C", 0.3333, 0.8333, 0.0633], ["C", 0.1667, 1.0, 0.0633], ["C", 0.3333, 0.3333, 0.0633], ["C", 0.5, 0.6667, 0.0633], ["C", 0.5, 0.1667, 0.0633], ["C", 0.6667, 0.5, 0.0633], ["C", 0.8333, 0.8333, 0.0633], ["C", 0.6667, 1.0, 0.0633], ["C", 0.8333, 0.3333, 0.0633], ["C", 0.0, 0.6667, 0.0633], ["C", 0.0, 0.1667, 0.0633], ["Si", 0.1667, 0.5, 0.1015], ["Si", 0.3333, 0.8333, 0.1015], ["Si", 0.1667, 1.0, 0.1015], ["Si", 0.3333, 0.3333, 0.1015], ["Si", 0.5, 0.6667, 0.1015], ["Si", 0.5, 0.1667, 0.1015], ["Si", 0.6667, 0.5, 0.1015], ["Si", 0.8333, 0.8333, 0.1015], ["Si", 0.6667, 1.0, 0.1015], ["Si", 0.8333, 0.3333, 0.1015], ["Si", 0.0, 0.6667, 0.1015], ["Si", 0.0, 0.1667, 0.1015], ["C", 0.1667, 0.6667, 0.1142], ["C", 0.3333, 0.0, 0.1142], ["C", 0.1667, 0.1667, 0.1142], ["C", 0.3333, 0.5, 0.1142], ["C", 0.5, 0.8333, 0.1142], ["C", 0.5, 0.3333, 0.1142], ["C", 0.6667, 0.6667, 0.1142], ["C", 0.8333, 0.0, 0.1142], ["C", 0.6667, 0.1667, 0.1142], ["C", 0.8333, 0.5, 0.1142], ["C", 0.0, 0.8333, 0.1142], ["C", 0.0, 0.3333, 0.1142], ["Si", 0.1667, 0.6667, 0.1523], ["Si", 0.3333, 0.0, 0.1523], ["Si", 0.1667, 0.1667, 0.1523], ["Si", 0.3333, 0.5, 0.1523], ["Si", 0.5, 0.8333, 0.1523], ["Si", 0.5, 0.3333, 0.1523], ["Si", 0.6667, 0.6667, 0.1523], ["Si", 0.8333, 0.0, 0.1523], ["Si", 0.6667, 0.1667, 0.1523], ["Si", 0.8333, 0.5, 0.1523], ["Si", 0.0, 0.8333, 0.1523], ["Si", 0.0, 0.3333, 0.1523], ["C", 1.0, 0.5, 0.1649], ["C", 0.1667, 0.8333, 0.1649], ["C", 0.0, 0.0, 0.1649], ["C", 0.1667, 0.3333, 0.1649], ["C", 0.3333, 0.6667, 0.1649], ["C", 0.3333, 0.1667, 0.1649], ["C", 0.5, 0.5, 0.1649], ["C", 0.6667, 0.8333, 0.1649], ["C", 0.5, 1.0, 0.1649], ["C", 0.6667, 0.3333, 0.1649], ["C", 0.8333, 0.6667, 0.1649], ["C", 0.8333, 0.1667, 0.1649], ["Si", 1.0, 0.5, 0.203], ["Si", 0.1667, 0.8333, 0.203], ["Si", 0.0, 0.0, 0.203], ["Si", 0.1667, 0.3333, 0.203], ["Si", 0.3333, 0.6667, 0.203], ["Si", 0.3333, 0.1667, 0.203], ["Si", 0.5, 0.5, 0.203], ["Si", 0.6667, 0.8333, 0.203], ["Si", 0.5, 1.0, 0.203], ["Si", 0.6667, 0.3333, 0.203], ["Si", 0.8333, 0.6667, 0.203], ["Si", 0.8333, 0.1667, 0.203], ["C", 0.1667, 0.6667, 0.2157], ["C", 0.3333, 0.0, 0.2157], ["C", 0.1667, 0.1667, 0.2157], ["C", 0.3333, 0.5, 0.2157], ["C", 0.5, 0.8333, 0.2157], ["C", 0.5, 0.3333, 0.2157], ["C", 0.6667, 0.6667, 0.2157], ["C", 0.8333, 0.0, 0.2157], ["C", 0.6667, 0.1667, 0.2157], ["C", 0.8333, 0.5, 0.2157], ["C", 0.0, 0.8333, 0.2157], ["C", 0.0, 0.3333, 0.2157], ["H", 0.1667, 0.6667, 0.2373], ["H", 0.3333, 0.0, 0.2373], ["H", 0.1667, 0.1667, 0.2373], ["H", 0.3333, 0.5, 0.2373], ["H", 0.5, 0.8333, 0.2373], ["H", 0.5, 0.3333, 0.2373], ["H", 0.6667, 0.6667, 0.2373], ["H", 0.8333, 0.0, 0.2373], ["H", 0.6667, 0.1667, 0.2373], ["H", 0.8333, 0.5, 0.2373], ["H", 0.0, 0.8333, 0.2373], ["H", 0.0, 0.3333, 0.2373], ["O", 0.2965, 0.1312, 0.9675], ["B", 0.6688, 0.001, 0.965], ["Sc", 0.3414, 0.0133, 0.6076], ["Sc", 0.7009, 0.2116, 0.6094], ["B", 0.3718, 0.4601, 0.8503], ["O", 0.4376, 0.4986, 0.8263], ["O", 0.7499, 0.4727, 0.6801], ["O", 0.1589, 0.8414, 0.6769], ["O", 0.557, 0.1868, 0.7645], ["O", 0.2274, 0.5865, 0.6321], ["O", 0.3116, 0.4699, 0.755], ["O", 0.6927, 0.7442, 0.7194], ["O", 0.5133, 0.6602, 0.6211], ["B", 0.6003, 0.1061, 0.7502], ["B", 0.6064, 0.6382, 0.7381], ["O", 0.1664, 0.9592, 0.6346], ["B", 0.7124, 0.4506, 0.6529], ["O", 0.4221, 0.8875, 0.8781], ["B", 0.4506, 0.8158, 0.8948], ["Sc", 0.1908, 0.6515, 0.7116], ["O", 0.292, 0.5202, 0.8605], ["B", 0.1666, 0.0015, 0.9649], ["O", 0.4901, 0.4855, 0.5855], ["O", 0.0151, 0.4789, 0.9666], ["O", 0.0781, 0.2408, 0.6782], ["O", 0.8103, 0.7602, 0.633], ["O", 0.1055, 0.4312, 0.8274], ["B", 0.2289, 0.0688, 0.8908], ["O", 0.3115, 0.53, 0.7097], ["O", 0.3261, 0.1295, 0.7467], ["B", 0.1264, 0.8379, 0.6503], ["B", 0.1264, 0.4508, 0.8009], ["B", 0.3175, 0.704, 0.6479], ["O", 0.7896, 0.6299, 0.9672], ["O", 0.6426, 0.8153, 0.5848], ["Sc", 0.4546, 0.5002, 0.7875], ["O", 0.5093, 0.0165, 0.5852], ["O", 0.5167, 0.1009, 0.6344], ["O", 0.2073, 0.0548, 0.7028], ["B", 0.3997, 0.8546, 0.7588], ["B", 0.5142, 0.7243, 0.5973], ["O", 0.0366, 0.001, 0.9674], ["B", 0.6649, 0.7439, 0.6925], ["O", 0.0705, 0.0415, 0.749], ["O", 0.0259, 0.3477, 0.7832], ["O", 0.6579, 0.3709, 0.9673], ["B", 0.1836, 0.5305, 0.8479], ["Sc", 0.8371, 0.1402, 0.6687], ["B", 0.1841, 0.0441, 0.7601], ["O", 0.7749, 0.8406, 0.6762], ["O", 0.8275, 0.1582, 0.5848], ["O", 0.5228, 0.9604, 0.7465], ["O", 0.1575, 0.3558, 0.9675], ["Sc", 0.0578, 0.1312, 0.7151], ["O", 0.1621, 0.4835, 0.929], ["O", 0.5391, 0.001, 0.9676], ["O", 0.1682, 0.8445, 0.5855], ["Sc", 0.3142, 0.4686, 0.6123], ["Sc", 0.6608, 0.5757, 0.6125], ["O", 0.5076, 0.4998, 0.7263], ["O", 0.4801, 0.7486, 0.9119], ["B", 0.2677, 0.9287, 0.7957], ["O", 0.8301, 0.6661, 0.5852], ["O", 0.33, 0.6744, 0.6747], ["O", 0.1647, 0.9444, 0.8812], ["O", 0.1168, 0.5174, 0.7478], ["Sc", 0.3704, 0.5628, 0.9353], ["O", 0.1593, 0.3361, 0.5853], ["B", 0.2619, 0.5756, 0.7612], ["Sc", 0.5223, 0.4205, 0.6875], ["B", 0.0368, 0.3754, 0.7564], ["B", 0.8636, 0.4384, 0.689], ["O", 0.9005, 0.2717, 0.6318], ["O", 0.7386, 0.1841, 0.7408], ["O", 0.6668, 0.3343, 0.585], ["O", 0.8877, 0.0084, 0.6409], ["O", 0.0457, 0.7086, 0.637], ["O", 0.6109, 0.6535, 0.7645], ["B", 0.3281, 0.183, 0.7173], ["Sc", 0.995, 0.8326, 0.6076], ["O", 0.7904, 0.4453, 0.6322], ["Sc", 0.0048, 0.505, 0.625], ["O", 0.4187, 0.4414, 0.912], ["O", 0.178, 0.2845, 0.634], ["O", 0.5829, 0.444, 0.6469], ["O", 0.3771, 0.6713, 0.5851], ["B", 0.3484, 0.446, 0.7282], ["O", 0.995, 0.0006, 0.5862], ["O", 0.2758, 0.2909, 0.7197], ["O", 0.35, 0.7157, 0.7491], ["O", 0.5356, 0.6383, 0.6813], ["O", 0.3564, 0.6639, 0.9678], ["O", 0.5287, 0.5036, 0.967], ["O", 0.8243, 0.3, 0.6855], ["O", 0.629, 0.9914, 0.6583], ["B", 0.1887, 0.3154, 0.661], ["O", 0.9856, 0.267, 0.7372], ["O", 0.7986, 0.1315, 0.9675], ["O", 0.3322, 0.1592, 0.5857], ["O", 0.3388, 0.8777, 0.7804], ["O", 0.8404, 0.0771, 0.7097], ["O", 0.9991, 0.4987, 0.5864], ["O", 0.1485, 0.6306, 0.8549], ["B", 0.3752, 0.5704, 0.6835], ["O", 0.6707, 0.8722, 0.9677], ["B", 0.2019, 0.92, 0.7007], ["B", 0.3694, 0.3429, 0.8934], ["B", 0.6605, 0.5009, 0.9644], ["Sc", 0.2391, 0.8352, 0.8571], ["O", 0.9924, 0.5457, 0.6973], ["B", 0.1066, 0.4398, 0.9536], ["Sc", 0.9891, 0.165, 0.6106], ["O", 0.1668, 0.8716, 0.967], ["O", 0.2946, 0.191, 0.9022], ["O", 0.4593, 0.2377, 0.7044], ["O", 0.2305, 0.8535, 0.7207], ["O", 0.2509, 0.5675, 0.7903], ["O", 0.3288, 0.4353, 0.6671], ["B", 0.5146, 0.9807, 0.6459], ["B", 0.4493, 0.2179, 0.7646], ["O", 0.188, 0.983, 0.7837], ["B", 0.818, 0.8674, 0.6494], ["B", 0.843, 0.1701, 0.7285], ["O", 0.3832, 0.8469, 0.6391], ["O", 0.3779, 0.3559, 0.866], ["O", 0.2717, 0.9222, 0.8226], ["O", 0.4453, 0.3173, 0.7795]]}, "definitions": "The barrier for holes is the channel's valence edge less the insulator's, and that for electrons is the insulator's conduction edge less the channel's. By our own rule, the glass's valence edge passes over one filled level for every 20 anions, which in oxides usually puts it 0.2 to 0.7 eV under the highest, and with nitrogen can put it further. Its conduction edge passes over up to as many empty levels that are spread over fewer than ten atoms.", "run_times": ["r²SCAN and HSE06 on the channel's crystal (8 atoms): 8 s on 16 vCPUs (Intel Xeon).", "melt, quench and vibrations of the glass with PET-MAD, 6 runs (125 atoms): 2,438 to 2,941 s each on 4 vCPUs (AMD EPYC).", "r²SCAN relaxation of the glass in the DFT code, 6 runs (125 atoms): 363 to 1,267 s each on 16 vCPUs (AMD EPYC, Intel Xeon).", "levels of the glass in the DFT code, once with HSE06 and twice with dielectric-dependent PBE0, 6 runs (125 atoms): 294 to 540 s each on 16 vCPUs (AMD EPYC).", "melt and quench of the insulator on the channel with PET-MAD, 10 runs (295 atoms): 1,328 to 2,166 s each on 16 vCPUs (AMD EPYC).", "r²SCAN relaxation of the stack in the DFT code, 10 runs (391 atoms): 199 to 843 s each on 16 vCPUs (Intel Xeon)."]}